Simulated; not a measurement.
{"series": "La at charge 0 in amorphous films", "what_changes": "the film", "about": "These values are gathered from the members' own records, and the series may have further members that aren't given here. A pair of members is compared in the methods that have both. The methods disagree on it if two put it in opposite orders, each by more than any stated margin, and it's otherwise too close to tell if one is within that margin. Signs are counted likewise. A percentage is null where the mean size is within the margin. Agreement between methods doesn't show that they're right.", "quantities": [{"quantity": "the barrier to moving 10 Å from the lowest site, in eV", "methods_and_checks": ["Plane-wave PAW DFT, at Γ, as means over one to four periodic amorphous cells. The cells were quenched by a learned potential, or built by bond switching with an assumed chemistry and annealed by one, and then relaxed by DFT. r²SCAN found the structures. The other methods are single points at its lowest sites and its one or two highest tops, and may themselves prefer others. DD-PBE0 is PBE0 with 1/ε∞ of exact exchange. The guest is one added atom, and a charge is the whole cell's. The barriers missed their check, as singly charged ions' barriers in SiO₂ and As₂Se₃ were about a quarter too low, and most other films and charges are unchecked. Cells scatter by about 20%, and barriers over 2.8 eV are usually too high, as lower chains are missed."], "members": [{"member": "amorphous GeS₂", "note": "r²SCAN's cells give 1.89 and 2.15. Some have doubts on their state or path.", "r²SCAN": 2.02, "r²SCAN+rVV10": 2.03, "PBEsol": 2.1, "HSE06": 2.17, "DD-PBE0": 2.17}, {"member": "hydrogenated amorphous carbon (a-C:H) with 36% H", "note": "r²SCAN's cells give 1.48 and 3.53. Some have doubts on their state or path.", "r²SCAN": 2.51, "r²SCAN+rVV10": 2.5, "PBEsol": 2.79, "HSE06": 2.77, "DD-PBE0": 2.79}], "agreement": {"margin": 0.15, "all methods": {"on_each_member's_sign": {"agree": 2, "disagree": 0}, "on_each_pair's_order": {"agree": 1, "disagree": 0}}, "r²SCAN+rVV10 against r²SCAN": {"on_each_member's_sign": {"agree": 2, "disagree": 0}, "on_each_pair's_order": {"agree": 1, "disagree": 0}, "mean_difference": 0.0, "mean_absolute_difference_as_percent_of_the_mean_size": 0.4, "mean_absolute_difference_in_changes_between_members_as_percent_of_their_mean_size": 4.1}, "PBEsol against r²SCAN": {"on_each_member's_sign": {"agree": 2, "disagree": 0}, "on_each_pair's_order": {"agree": 1, "disagree": 0}, "mean_difference": 0.18, "mean_absolute_difference_as_percent_of_the_mean_size": 7.9, "mean_absolute_difference_in_changes_between_members_as_percent_of_their_mean_size": 40.8}, "HSE06 against r²SCAN": {"on_each_member's_sign": {"agree": 2, "disagree": 0}, "on_each_pair's_order": {"agree": 1, "disagree": 0}, "mean_difference": 0.205, "mean_absolute_difference_as_percent_of_the_mean_size": 9.1, "mean_absolute_difference_in_changes_between_members_as_percent_of_their_mean_size": 22.4}, "DD-PBE0 against r²SCAN": {"on_each_member's_sign": {"agree": 2, "disagree": 0}, "on_each_pair's_order": {"agree": 1, "disagree": 0}, "mean_difference": 0.215, "mean_absolute_difference_as_percent_of_the_mean_size": 9.5, "mean_absolute_difference_in_changes_between_members_as_percent_of_their_mean_size": 26.5}}}]}